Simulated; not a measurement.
{"formula": "Ba3Cr2O8", "space_group": "C2", "property": "pair of antisites", "of": {"defect": "Ba and Cr on each other's sites", "charge": 0}, "method": {"name": "r²SCAN+U (U = 1 eV on Cr) supercell, relaxed in a fixed cell", "program": "dft", "known_error": "It wasn't checked against measurement; in our tests larger cells changed it by up to 0.52 eV, and may change it by more where the two atoms aren't neighbours or leave their sites."}, "notes": ["Only the neutral defect was calculated, though in a crystal with a gap a charged one may cost less.", "An element's sites are numbered in the order in which the structure lists them.", "The remaining notes are on the crystal's structure and ground state.", "r²SCAN+U can choose the wrong magnetic order, or give one to a crystal that really has none.", "With a U, an order of the d orbitals can distort a crystal far more than it really does."], "values": {"energy_to_exchange_two_nearby_atoms_eV": null}, "structure": {"cell": {"a": 9.951, "b": 5.753, "c": 7.852, "beta": 114.84}, "sites": [["Ba", "2a", 0, 0, 0], ["Ba", "4c", 0.2057, 0.9774, 0.6177], ["Cr", "4c", 0.0932, 0.4773, 0.7795], ["O", "4c", 0.0115, 0.7212, 0.2986], ["O", "4c", 0.0169, 0.2391, 0.3078], ["O", "4c", 0.1706, 0.4458, 0.0142], ["O", "4c", 0.2263, 0.4838, 0.6964]], "relaxed_in": "r²SCAN+U (U = 1 eV on Cr)", "starting_structure": "a measured one from the Crystallography Open Database"}, "ground_state": {"method": "r²SCAN+U", "program": "dft", "energy_above_hull_meV_per_atom": 0, "magnetic_order": "ferromagnetic"}, "notes_on_the_results": {"notes": ["Its energy isn't settled. A pair that lies 0.86 eV above the cheapest fails a check. It changes the moments of atoms over 5.3 Å away by up to 0.7 μB, so the supercell has left the crystal's magnetic state. It changes how the orbitals are filled over 5.3 Å away, so the supercell has left the crystal's state. In a supercell of 78 atoms that repeats every 10.0 Å, the calculation gave 5.87 eV for the exchange of Ba1–Cr (3.77 Å). The swap is set against the supercell relaxed without it, which lies 0.02 eV above the undistorted crystal. A lone swap's energy in this crystal may be very different, so nothing here counts as a value. A learned potential (PET-OMat) gave DFT its first guess.", "The remaining notes are on the crystal's structure and ground state.", "The crystal's relaxation began in space group R-3m with 13 atoms in the primitive cell, and didn't keep that symmetry.", "In our tests on oxides of tetravalent or pentavalent Cr, so narrow a gap in r²SCAN with a U was typically a quarter of HSE06's. So it may be several times too narrow, though the only one that we could set against measurement was too wide."]}, "run_times": {"this_property": ["The learned potential PET-OMat, relaxations of a supercell with an antisite pair, 2 runs (78 atoms): 2.7 min (2 defect positions) and 3.3 min (4 defect positions) on 16 vCPUs (AMD EPYC).", "r²SCAN+U relaxation in a fixed cell, 10 runs (78 atoms, 12 k-points, spin-polarised): from 6.9 min (15 steps) to 20 min (26 steps) on 16 vCPUs (AMD EPYC), summing to 1.9 h.", "r²SCAN+U single point, 25 runs (spin-polarised): from 40 s (13 atoms, 240 k-points) to 8.5 min (78 atoms, 40 k-points) on 16 vCPUs (AMD EPYC), summing to 63 min.", "r²SCAN+U single point (13 atoms, 72 k-points, spin-polarised): 28 s on 4 vCPUs (AMD EPYC).", "Together these used 49 vCPU-hours.", "Its runs, timed or not, include those on the perfect crystal."]}}